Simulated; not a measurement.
{"formula": "Ag2FeNpO6", "space_group": "C2/m", "property": "magnetic ground state among collinear orders", "method": {"name": "r²SCAN+U (U = 2.5 eV on Fe and 1 eV on Np)", "program": "dft", "known_error": "On oxides and halides with a U in our tests, it told rightly whether a magnet has a net moment or is an antiferromagnet in 158 of 184, missed measured ordered moments by 0.3 μB on average, and gave an order to 10 of 11 that really have none."}, "notes": ["The moments are spins alone, and a site's is that within a sphere whose radius is about 0.4 of its atom's shortest bond.", "A label such as O1 counts that element's sites, in the structure's order.", "The values with spin–orbit coupling rest on a further run, with no atom moved and the spins started along c. All the others leave it out.", "In our tests on oxides, the gap in r²SCAN with a U missed measured ones by 0.5 eV on average, and was about as often too wide as too narrow.", "With spin–orbit coupling a gap in r²SCAN+U is usually too narrow, so it needn't be nearer the real one than the gap without."], "caution": "Some of these results are doubtful; see the notes after them.", "structure": {"cell": {"a": 9.585, "b": 5.681, "c": 5.534, "beta": 125.16}, "sites": [["Ag", "4i", 0.2483, 0, 0.7577], ["Fe", "2a", 0, 0, 0], ["Np", "2d", 0, 0.5, 0.5], ["O", "4i", 0.2496, 0, 0.3434], ["O", "8j", 0.0485, 0.248, 0.7995]], "relaxed_in": "r²SCAN+U (U = 2.5 eV on Fe and 1 eV on Np)", "starting_structure": "a calculated one from the Alexandria database"}, "values": {"magnetic_order": "antiferromagnetic", "kind_of_order_is_decided_in_this_method": true, "net_moment_μB_per_formula_unit": 0.0, "site_moments_μB": {"Fe": [3.97, -3.97], "Np": [0.11, -0.11], "O1": [0.05, -0.05], "O2": [0.05, -0.05]}, "with_spin_orbit": {"sizes_of_spin_moments_μB": {"Fe": 3.96}}, "without_it_on_the_same_k_points": {"sizes_of_spin_moments_μB": {"Fe": 3.97}}, "list_of_orders": [{"order": "the ground state's order (spins opposed in none of the Fe–Fe pairs at 5.53 Å, all at 5.57 Å and none at 5.68 Å)", "energy_meV_per_magnetic_atom": -10.2}, {"order": "spins opposed in all of the Fe–Fe pairs at 5.53 Å, half at 5.57 Å and all at 5.68 Å", "energy_meV_per_magnetic_atom": -10.1}, {"order": "parallel spins", "energy_meV_per_magnetic_atom": 0}, {"order": "spins opposed in none of the Fe–Fe pairs at 5.53 Å, half at 5.57 Å and all at 5.68 Å", "energy_meV_per_magnetic_atom": 16.1}]}, "ground_state": {"method": "r²SCAN+U", "program": "dft", "energy_above_hull_meV_per_atom": 82}, "notes_on_the_results": {"notes": ["By their coarse meshes of k-points, the list's energies can be several meV off.", "Spins are parallel out to 5.53 Å, and opposed in all of the Fe–Fe pairs at 5.57 Å and in none at 5.68 Å. The spins form alternating (100) layers, 3.9 Å apart.", "This is the lowest state found from seven collinear starts. The list's distances and energies, per Fe, are from rougher runs with fewer k-points, on the structure relaxed from parallel spins. With the full k-points, and relaxed only where that promised a gain, this state lies 10.4 meV per Fe below parallel spins. Relaxing this order promised next to no gain, so its structure is the one to which the parallel start relaxed. The list leaves out further states, from +16.1 up.", "A run that starts from free atoms' orbitals, with high parallel spins, ends instead in a metal. That lies 8 meV per atom above the lowest state that a search of the orbitals finds, with both on a starting guess that a learned potential had relaxed and DFT hadn't."]}}